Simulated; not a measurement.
{"formula": "Rb2BaMgF6", "space_group": "P2_1/c", "property": "electric field gradients and quadrupole couplings", "method": {"name": "r²SCAN", "program": "dft", "known_error": "In our tests on 74 crystals, 83 quadrupole couplings of various elements lay typically 10% from the measured ones, and within 25% four times in five, though small ones can be far off."}, "notes": ["The gradients are for atoms at rest. Vzz is the tensor's principal value of largest size. A coupling is the size of eQVzz/h, for the isotope's tabulated quadrupole moment Q (Stone, IAEA, INDC(NDS)-0833, 2021). A site's number counts its element's sites in the structure's order.", "The remaining notes are on the crystal's structure and ground state.", "The gap of a halide in r²SCAN is typically 25 to 35% too narrow, by our tests."], "caution": "Some of these results are doubtful; see the notes after them.", "values": {"sites": {"Rb": {"Vzz_1e21_V_per_m2": -2.28, "asymmetry": 0.67, "isotope": "87Rb", "quadrupole_coupling_size_MHz": 7.35, "highest_NQR_line_MHz": 3.94}, "Ba": {"Vzz_1e21_V_per_m2": -2.53, "asymmetry": 0.73, "isotope": "137Ba", "quadrupole_coupling_size_MHz": 14.4, "highest_NQR_line_MHz": 7.84}, "Mg": {"Vzz_1e21_V_per_m2": 0.065, "asymmetry": 0.86, "Vzz_axis": "at 71° to its shortest bond (to F)", "isotope": "25Mg", "quadrupole_coupling_size_MHz": 0.311, "highest_NQR_line_MHz": 0.084}, "F1": {"Vzz_1e21_V_per_m2": 1.78, "asymmetry": 0.27}, "F2": {"Vzz_1e21_V_per_m2": 1.68, "asymmetry": 0.3}, "F3": {"Vzz_1e21_V_per_m2": 1.75, "asymmetry": 0.38}}}, "structure": {"cell": {"a": 6.355, "b": 6.309, "c": 10.902, "beta": 124.86}, "sites": [["Rb", "4e", 0.2594, 0.0233, 0.7529], ["Ba", "2a", 0, 0, 0], ["Mg", "2d", 0.5, 0, 0.5], ["F", "4e", 0.218, 0.0122, 0.2811], ["F", "4e", 0.2888, 0.6949, 0.0336], ["F", "4e", 0.3447, 0.2501, 0.0348]], "relaxed_in": "r²SCAN", "starting_structure": "a calculated one from the Alexandria database"}, "ground_state": {"method": "r²SCAN", "program": "dft", "energy_above_hull_meV_per_atom": 70, "magnetic_order": "none"}, "notes_on_the_results": {"notes": ["Where the asymmetry is near 1, Vzz's sign and axis say little."]}, "run_times": {"this_property": ["r²SCAN single point with electric field gradients (20 atoms, 120 k-points): 9 s on 16 vCPUs (Intel Xeon)."]}}